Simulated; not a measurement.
{"film": "amorphous In–Zn oxide (In:Zn = 1:3)", "defect": "one added H", "method": "Plane-wave PAW DFT in VASP 6.6.1, with the potentials In_d, Ga_d_GW, Zn, O and H, at 450 eV, in a periodic amorphous cell of about 72 metal atoms, made self-consistent at the one k-point (¼, ¼, ¼). Each run begins with a rough one in PBEsol, which in a charged cell gives a BRMIX warning, as it starts from neutral atoms. Every run is a single point at a structure that r²SCAN relaxed in our DFT code, in a cell that a learned potential had quenched. A defect's structure is a minimum from a search about one site. It needn't be the lowest there, nor its charge the stable one. The cell has one defect for about 100 O, and a uniform background cancels any charge. Its O are matched to the perfect film's by the least movement, which also names any vacant site, and a distance from the defect is from the nearest of that site and its H. r²SCAN and LAK are meta-GGAs, and HSE06 is a screened hybrid. A quadrupole coupling, as NMR sees it, is C_Q = eQV_zz/h, where V_zz is the largest principal value in size of the electric field gradient at the nucleus, with the atoms at rest and no spin. η is that tensor's asymmetry, from 0 to 1, and near 1 the sign of C_Q means little. Q is 2.85783 for ²H, −25.58 for ¹⁷O, 772 for ¹¹⁵In, 107 for ⁷¹Ga and 122 for ⁶⁷Zn, in mb (Pyykkö, Mol. Phys. 116, 1328, 2018), the last good to 8%. The cores are frozen, so their polarisation is left out. The atoms described are any H, any hydroxyl's O, the nearest metal to any H on metal and, where electrons are trapped, the nearby metal or pair of metals whose spheres gain most s electrons in r²SCAN. Beside an H, those must also match the metals that hold the electrons in our DFT code. If that leaves no O or no metal, the most changed one is added, which is that within 4 Å whose 1s level the defect moves most, up or down. In, Ga and Zn count as bonded to O within 2.65, 2.35 and 2.5 Å, and to H within 2.45, 2.2 and 2.25, and H to O within 1.3.", "film's_making": "The film is modelled by 7 cubic, periodic and stoichiometric cells of 153 atoms, with no surface and no hydrogen of their own. A learned potential cooled each from a melt, at 30 K/ps from 1,900 to 700 K, at no pressure. Most compositions were cooled more slowly, but those like this one then tend to crystallise. 3 more of this film's cells were dropped for beginning to crystallise. r²SCAN relaxed the cells to zero pressure, though a cube keeps a shear stress of about 1 GPa, and aged them: it put a vacancy (neutral, and +2) or a proton at each O, or a hydride beside each metal atom, relaxed, undid that and relaxed again, and kept any form that was over 0.04 eV lower with no O–O or metal–metal bond. A wider search can still find lower ones. A sputtered or ALD film isn't made so, and its structure may differ.", "known_errors": "Against PySCF's r²SCAN with all electrons in 11 small molecules, the gradients at In, Ga and Zn were on average 10 to 12% too small with the usual potentials, and 2 to 4% with semicore ones, which free the next s and p shells. With either they were about 4% too small at O, and 3% too large at H. In four cells of amorphous InGaZnO₄, semicore potentials raised In's by 10%, Ga's by 9% and Zn's by 4%. No value here is corrected for that. In five defects' cells with the usual potentials, a cutoff of 600 eV or four k-points moved an element's in r²SCAN by under 1% on average. No larger cell was tried, and no second code has repeated a film.", "lab_check": "Against seven measured couplings of Zn, Ga and O in crystalline oxides and hydroxides, r²SCAN's median miss was 20%, which misses our bar of 15%, LAK's 20% and HSE06's 18%. r²SCAN's were 20 to 26% too small at three Ga, 43% at the one Zn, and up to 17% too large at three O. With semicore potentials, which we tried afterwards, its median miss was 18%. We found none at In or H, or in a film.", "series": "Quadrupole couplings: added H atoms in amorphous In–Zn oxide (In:Zn = 1:3)", "cell": {"name": "cell 1, site 91", "atoms_with_no_defect": "In18 Zn54 O81", "side_Å": 12.35, "film's_density_g/cm³": 6.03}, "charge": "+1", "hydrogen_is": "a hydroxyl", "atoms_within_4_Å_of_the_defect_or_described_below,_by_their_numbers_in_this_cell,_xyz_in_Å": "H 153: 0.00 0.00 0.00; O 132: 0.55 -0.29 0.77; O 147: -0.96 0.00 -1.55; Zn 41: 1.42 -1.84 -0.11; In 14: -0.84 -1.56 2.05; O 103: -0.70 2.40 1.09; Zn 59: -2.65 -0.19 -0.70; Zn 22: 1.09 2.11 1.51; In 4: -0.17 1.75 -2.24; O 91: -2.51 -0.56 1.23; Zn 51: -2.27 1.42 1.55; O 149: 0.05 -3.06 0.76; Zn 38: -0.59 -1.56 -2.71; O 79: 0.87 -2.47 -1.85; O 122: 1.92 1.02 -2.64; Zn 42: 2.34 -0.29 2.56; O 142: 0.79 -1.28 3.39; O 76: 3.25 -1.72 -0.75; O 115: 3.56 0.58 1.13; O 123: 0.76 3.44 -1.38; O 124: 1.57 1.38 3.21; O 101: -3.49 1.62 -0.08; Zn 36: 3.04 -0.55 -2.37", "nuclei": [{"nucleus": "²H of atom 153", "is": "a hydroxyl's H", "neighbours_(and_how_many_O_each_metal_has)": "nearest O at 0.987 and 1.82 Å; its O has Zn at 1.98 Å (4 O), In at 2.28 Å (5 O)", "C_Q_MHz": {"r²SCAN": 0.234, "LAK": 0.232, "HSE06": 0.234}, "η": {"r²SCAN": 0.02, "LAK": 0.02, "HSE06": 0.02}}, {"nucleus": "¹⁷O of atom 132", "is": "a hydroxyl's O", "neighbours_(and_how_many_O_each_metal_has)": "Zn at 1.98 Å (4 O), In at 2.28 Å (5 O); H at 0.987 Å", "from_the_defect_Å": 0.99, "in_the_perfect_film": "Zn at 1.88 Å (4 O), Zn at 2.07 Å (5 O), Zn at 2.14 Å (4 O), In at 2.22 Å (5 O)", "moved_from_there_Å": 0.36, "in_the_perfect_film_in_r²SCAN": {"C_Q_MHz": 2.88, "η": 0.35}, "C_Q_MHz": {"r²SCAN": -4.86, "LAK": -5.1, "HSE06": -4.94}, "η": {"r²SCAN": 0.31, "LAK": 0.29, "HSE06": 0.3}}, {"nucleus": "⁶⁷Zn of atom 22", "is": "the most changed metal within 4 Å", "neighbours": "O at 1.86, 1.92 and 2.01 Å; nearest metal Zn at 2.91 Å", "from_the_defect_Å": 2.82, "in_the_perfect_film": "O at 1.89, 1.96, 2.13 and 2.14 Å; nearest metal Zn at 2.76 Å", "moved_from_there_Å": 0.31, "in_the_perfect_film_in_r²SCAN": {"C_Q_MHz": -23.9, "η": 0.63}, "C_Q_MHz": {"r²SCAN": 41.9, "LAK": 42.9, "HSE06": 42.6}, "η": {"r²SCAN": 0.46, "LAK": 0.45, "HSE06": 0.48}}], "other_atoms_within_4_Å": {"columns": "the atom (and its neighbours), its distance from the defect in Å, C_Q in MHz in the perfect film in r²SCAN, the same here in r²SCAN, LAK and HSE06, and η here in r²SCAN", "rows": ["O 147 (InZn2) 1.83 5.16 3.72 3.49 3.92 0.89", "Zn 41 (4 O) 2.33 -34.8 27.4 27.8 27.9 0.41", "In 14 (5 O) 2.71 205 237 234 252 0.33", "O 103 (Zn3) 2.72 3.86 4.07 3.77 4.25 0.79", "Zn 59 (4 O) 2.75 20.9 18.5 19.0 18.8 0.57", "In 4 (5 O) 2.85 -252 -186 -184 -198 0.26", "O 91 (InZn3) 2.85 -3.52 -3.46 -3.33 -3.64 0.05", "Zn 51 (4 O) 3.09 26.4 26.2 26.7 26.8 0.45", "O 149 (In2Zn2) 3.15 4.26 3.56 3.21 3.84 0.30", "Zn 38 (4 O) 3.19 35.9 35.2 35.8 35.6 0.58", "O 79 (Zn4) 3.20 1.88 1.69 1.69 1.72 0.63", "O 122 (In2Zn2) 3.42 -2.53 -2.38 -2.22 -2.44 0.74", "Zn 42 (4 O, was 5 O) 3.48 16.8 39.9 40.7 40.3 0.36", "O 142 (InZn3) 3.71 2.78 2.38 2.27 2.46 0.41", "O 76 (InZn3) 3.75 -2.86 2.03 1.96 2.07 0.61", "O 115 (InZn3) 3.78 -1.33 -1.47 -1.41 -1.52 0.49", "O 123 (In3Zn) 3.79 4.30 4.26 4.00 4.51 0.65", "O 124 (Zn4) 3.84 2.10 2.30 2.13 2.40 0.78", "O 101 (Zn4) 3.85 -1.65 2.06 -1.93 2.12 0.95", "Zn 36 (4 O) 3.90 -16.6 -16.3 -16.6 -16.9 0.76"]}, "run_times": ["r²SCAN ground state, with core levels and field gradients, in VASP, 2 runs (153 to 154 atoms): 464 to 516 s each on 16 vCPUs (AMD EPYC, Intel Xeon).", "LAK ground state, with core levels and field gradients, in VASP (154 atoms): 472 s on 16 vCPUs (Intel Xeon).", "HSE06 ground state, with core levels and field gradients, in VASP (154 atoms): 2,366 s on 16 vCPUs (AMD EPYC)."]}